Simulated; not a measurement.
{"formula": "La4N2Se2S", "space_group": "C2/m", "property": "band gap under pressure", "method": {"name": "r²SCAN, from cells of slightly less and more volume with the shape and atoms relaxed, at 0 K", "program": "dft", "known_error": "In our tests of r²SCAN on nine mostly stiff crystals without moments, the gap's dE/d ln V was on average 1.0 eV from the measured one and its dE/dP 7 meV per GPa, though a soft crystal's error per GPa can be many times that."}, "notes": ["The remaining notes are on the crystal's structure and ground state.", "The gap in r²SCAN is typically 20 to 30% too narrow, by our tests."], "values": {"gap_slope_with_pressure_meV_per_GPa": -59.8, "gap_slope_with_log_volume_eV": 3.39, "least_direct_gap_slope_with_log_volume_eV": 3.39, "hydrostatic_bulk_modulus_GPa": 56.6}, "structure": {"cell": {"a": 15.572, "b": 4.08, "c": 7.435, "beta": 109.98}, "sites": [["La", "4i", 0.2131, 0, 0.1705], ["La", "4i", 0.4632, 0, 0.2432], ["N", "4i", 0.3277, 0, 0.0183], ["Se", "4i", 0.1275, 0, 0.5377], ["S", "2a", 0, 0, 0]], "relaxed_in": "r²SCAN", "starting_structure": "a calculated one from the Alexandria database"}, "ground_state": {"method": "r²SCAN", "program": "dft", "energy_above_hull_meV_per_atom": 21, "band_gap_eV": 1.19, "magnetic_order": "none"}, "notes_on_the_results": {"notes": ["With 2% less and more volume (steps of 0.02 in ln V), and the shape and atoms relaxed, the pressure changes by +1.20 and −1.06 GPa, which is a bulk modulus of 56.6 GPa. Each 1% of volume changes a by 0.40%, b by 0.27% and c by 0.31%, and the angles too.", "The r²SCAN gap changes by −66 meV when squeezed and by +69 meV when stretched, so dE/d ln V is 3.39 eV and dE/dP is −59.8 meV per GPa.", "The gap stays direct, so the least direct gap has nearly the same slope."]}, "run_times": {"this_property": ["r²SCAN relaxation in a fixed cell, 7 runs (9 atoms, 200 k-points): from 16 s (4 steps) to 37 s (6 steps) on 16 vCPUs, summing to 2.9 min.", "r²SCAN single point with band energies, 3 runs (9 atoms, 48 k-points): from 28 s (bands at 47 k-points) to 29 s (bands at 44 k-points) on 4 vCPUs (Intel Xeon), summing to 86 s.", "Together these used 52 vCPU-minutes."]}}